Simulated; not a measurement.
{"formula": "Y2Ni5Si4", "space_group": "Fmmm", "property": "electric field gradients and quadrupole couplings", "method": {"name": "r²SCAN", "program": "our DFT code", "known_error": "In our tests on 74 crystals, 83 quadrupole couplings of various elements lay typically 10% from the measured ones, and within 25% four times in five, though small ones can be far off."}, "notes": ["The gradients are for atoms at rest. Vzz is the tensor's principal value of largest size. A coupling is the size of eQVzz/h, for the isotope's tabulated quadrupole moment Q (Stone, IAEA, INDC(NDS)-0833, 2021). A site's number counts its element's sites in the structure's order."], "caution": "Some of these results are doubtful; see the notes after them.", "structure": {"cell": {"a": 5.309, "b": 9.209, "c": 13.159}, "sites": [["Y", "8i", 0, 0, 0.3603], ["Ni", "4a", 0, 0, 0], ["Ni", "8e", 0.25, 0.25, 0], ["Ni", "8f", 0.25, 0.25, 0.25], ["Si", "16m", 0, 0.1512, 0.1317]], "relaxed_in": "r²SCAN", "starting_structure": "a calculated one from the Alexandria database"}, "values": {"sites": {"Y": {"Vzz_1e21_V_per_m2": 4.58, "asymmetry": 0.13}, "Ni1": {"Vzz_1e21_V_per_m2": -1.78, "asymmetry": 0.28, "Vzz_axis": "along a", "isotope": "61Ni", "quadrupole_coupling_size_MHz": 6.96, "highest_NQR_line_MHz": 3.53}, "Ni2": {"Vzz_1e21_V_per_m2": -2.82, "asymmetry": 0.37, "Vzz_axis": "at 81° to its shortest bond (to Si)", "isotope": "61Ni", "quadrupole_coupling_size_MHz": 11.1, "highest_NQR_line_MHz": 5.65}, "Ni3": {"Vzz_1e21_V_per_m2": -2.24, "asymmetry": 0.32, "Vzz_axis": "along b", "isotope": "61Ni", "quadrupole_coupling_size_MHz": 8.78, "highest_NQR_line_MHz": 4.46}, "Si": {"Vzz_1e21_V_per_m2": 4.1, "asymmetry": 0.82}}}, "ground_state": {"method": "r²SCAN", "program": "our DFT code", "energy_above_hull_meV_per_atom": 103, "magnetic_order": "none"}, "notes_on_the_results": {"notes": ["By Löwdin's projections, Ni1's d orbitals hold 8.90 electrons, and dxy + dx²−y² − (dxz + dyz)/2 − dz² is −0.17, with z along the axis of Vzz; Ni2's d orbitals hold 8.88 electrons, and dxy + dx²−y² − (dxz + dyz)/2 − dz² is −0.10, with z along the axis of Vzz; Ni3's d orbitals hold 8.89 electrons, and dxy + dx²−y² − (dxz + dyz)/2 − dz² is −0.03, with z along the axis of Vzz. These counts move charge from anions to cations, so they compare only between sites with like neighbours, and to about 0.03 electron. A positive imbalance makes Vzz more positive, but uneven p orbitals, which aren't counted, often outweigh it.", "The gradient at Ni1, Ni2 and Ni3 is less sure than the known error says. In our repeats of gradients over 0.3 × 10²¹ V/m² that passed our other checks, our DFT code's and VASP's sizes differed by over a quarter at 17 of 48 sites of Ni and 12 of 44 of Ir, against 4% of all others.", "At Y and Si, a coarser mesh of k-points may change the gradient by up to a quarter, or by 0.04 × 10²¹ V/m² where it is small.", "Where the asymmetry is near 1, Vzz's sign and axis say little."]}, "run_times": {"this_property": ["Our DFT code, r²SCAN single point with electric field gradients, 2 runs (11 atoms): 13 s (1,280 k-points) and 13 s (675 k-points) on 16 vCPUs.", "Our DFT code, r²SCAN single point (11 atoms, 675 k-points): 19 s on 16 vCPUs (Intel Xeon).", "Together these used 12 vCPU-minutes."]}}